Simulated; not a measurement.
{"property": "adsorption energy", "adsorbate": "SnCl4", "adsorbate_name": "tin tetrachloride", "adsorbate_formula": "Cl4Sn", "surface": "bare C54-TiSi₂(001)", "series": ["Adsorption of the compounds MCl4 on bare C54-TiSi₂(001), changing the central atom M", "Adsorption of SnCl4 on bare silicides and aluminides, changing the compound"], "definition": "The energy of the slab with one adsorbate, less those of the relaxed clean slab and the free adsorbate, so that a negative one means binding. It has no zero-point, thermal or spin–orbit term.", "method": "Plane-wave PAW DFT, with a dipole correction and Gaussian smearing of 0.2 eV, extrapolated to none. r²SCAN+rVV10 relaxed the slabs at a cutoff of 570 eV with a shifted 2×2 mesh, and their energies are single points with a Γ-centred 3×3 mesh. rev-vdW-DF2, vdW-DF2 and optB88-vdW each relaxed the lowest structure and its references again, with no search of its own (so a looser form may be lower in it) and with the slab scaled to its own lattice, at 510 eV (570 for vdW-DF2 and optB88-vdW). The free adsorbate is in a box, at Γ with 0.01 eV of smearing. The DFT code's cutoffs are the middle of a smooth edge, and its single points have its search for lower electronic states. The slab's runs have no spin.", "slab": "The slab was cut from the bulk crystal, with 4 atomic layers. The lowest 2 are held at the bulk's places. Its cell has 32 Ti and 64 Si, and one adsorbate on one side, which is 0.64 per nm².", "search": "The learned potential PET-MAD with D3 and another learned potential proposed poses from 208 starts and 48 further moves. DFT took a few steps in 9 trials, and went on to relax 5. The search was for the whole molecule, and didn't look for its reactions, whose products may lie much lower. Starts were put in contact, so a barrier may lie between the gas and a structure here.", "known_errors": "This sort of face wasn't checked against measurements. On others r²SCAN+rVV10 mostly bound small adsorbates too strongly, with mean errors of 23% for atoms, radicals and CO on bare metals, 31% for other molecules there and 41% on bare conducting compounds. Against the RPA on its own structures, on Cu, Ru, Mo and TiN, r²SCAN+rVV10 bound molecules more strongly by 0.42 eV on average (44%, in 38 cases), and atoms and radicals by 0.45 eV (12%, in 17). rev-vdW-DF2 did so by 21% and 13%. In 70 random cases, two searches that were at least as thorough as this one differed by over 0.05 eV in five (by up to 1.2 eV, or about 50%), and in a sixth only one of them found a minimum with the molecule whole. So a lower structure is missed in a few per cent or more. In 25 cases, 1.3 to 2 times the area moved the energy by 0.02 eV on average (1%), and 0.19 at most. On ten metallic faces two more held layers moved CO's and O's energies by 0.06 eV on average (2%), and by 0.13 at most.", "notes": ["This four-layer slab takes a slight (2×1) distortion, which is calculated and not a measured one.", "The energies here count from a higher, metastable form."], "doubts": ["Some of these results are doubtful; see the notes after them."], "adsorption_energy_eV": {"r²SCAN+rVV10": -4.84, "rev-vdW-DF2": -5.0, "vdW-DF2": null, "optB88-vdW": null}, "why_null": {"vdW-DF2": "The slab doesn't keep its form in that functional, where atoms of the clean one moved by up to 1.0 Å.", "optB88-vdW": "It didn't keep this form in that functional. It is split into Cl3Sn (bonded to the surface's Ti) and Cl (bonded to the surface's Ti). Within the adsorbate 1 Sn–Cl bond opened."}, "agreement": "The 2 functionals agree on the sign. They span 0.16 eV, or 3% of r²SCAN+rVV10's value.", "lower_product_from_another_start": {"about": "So in r²SCAN+rVV10 the whole adsorbate is at best metastable. The barrier to this wasn't calculated and may be high, and other products may lie lower.", "binding": "It is split into Cl2Sn (bonded to the surface's Si and Ti) and 2 × Cl (bonded to the surface's Ti). Within the adsorbate 2 Sn–Cl bonds opened.", "energy_from_the_same_zero_eV": {"r²SCAN+rVV10": -6.63, "rev-vdW-DF2": -6.73, "vdW-DF2": null, "optB88-vdW": -6.86}, "why_null": {"vdW-DF2": "The slab doesn't keep its form in that functional, where atoms of the clean one moved by up to 1.0 Å."}}, "in_r²SCAN+rVV10": {"geometry": {"about": "A bond here is a distance within 0.4 Å of the sum of two covalent radii, or 0.3 Å with H.", "binding": "3 of its Cl are each bonded to 1 Ti of the surface.", "bonds_to_the_surface": {"adsorbate Cl (which had bonds to 1 Sn) to surface Ti": {"ang": [2.37, 2.38, 2.4], "bond_index_ICOBI": [0.57, 0.55, 0.53]}}, "height_of_its_lowest_Cl_over_the_outermost_Si_and_Ti_ang": 2.49, "its_most_changed_bonds_free_and_adsorbed_ang": {"Sn–Cl": [[2.295, 2.878], [2.295, 2.83], [2.295, 2.77], [2.295, 2.393]]}, "largest_move_in_the_slab_but_for_H_ang": {"Si": 0.29}, "shortest_distance_to_its_periodic_images_ang": 7.89}, "parts_of_the_energy_eV": {"straining_the_slab": 0.43, "straining_the_adsorbate": 3.58, "joining_the_two_in_those_shapes": -8.85}, "rVV10's_term_within_the_whole_eV": -0.49, "bader_charges_e": {"net_on_the_adsorbate's_atoms": -1.36, "at_its_closest_bonds_before_and_after": {"adsorbate Cl (which had bonds to 1 Sn)": [-0.52, -0.68], "surface Ti": [1.23, 1.37]}}, "dipole_of_the_free_adsorbate_debye": 0.0, "work_function_clean_and_covered_eV": [3.84, 4.89], "d_band_centre_of_the_clean_site_from_the_fermi_level_eV": {"Ti": 0.96}, "vibrations": {"about": "Harmonic and unscaled. The slab is fixed but for atoms bonded to the adsorbate (unless 6.5 or more times as heavy as their partner), so some modes are partly the slab's. The zero-point change is with all of it fixed. The adsorbed list has only modes with over 12% of their kinetic energy on the adsorbate. Modes against the surface are rough, and those under 100 cm⁻¹ aren't listed.", "free_per_cm": [398, 396, 396, 359, 123, 122, 122], "adsorbed_per_cm": [328, 316, 309, 303, 164, 162, 157, 156, 154, 131, 113], "change_of_zero_point_energy_on_adsorption_eV": -0.01}, "structure": {"about": "In Å, from the slab's nearest atom, with z along the outward normal.", "cell_ang": [[12.547, 0.0, 0.0], [-1.763, 12.492, 0.0], [0.0, 0.0, 27.0]], "adsorbate": ["Sn -1.95 -1.98 2.78", "Cl -1.97 -2.06 5.18", "Cl 0.09 0.00 2.36", "Cl -1.29 -4.65 2.40", "Cl -4.72 -1.55 2.38"], "nearest_atoms_of_the_slab": ["Ti 0.00 0.00 0.00", "Ti -4.60 -1.50 0.01", "Ti -0.99 -4.65 0.02", "Si -1.77 -2.14 -0.16", "Si -3.78 -3.97 -0.19", "Si -0.89 2.50 -0.15", "Si -7.29 -0.79 -0.17", "Si 0.87 -2.66 -0.12", "Si 2.72 -0.70 -0.17", "Si -2.70 -6.93 -0.19", "Si -0.14 -7.15 -0.15", "Si -5.48 1.21 -0.07", "Si 1.67 2.34 -0.17", "Si -6.34 -3.87 -0.17", "Si -2.87 0.64 -0.18"]}}, "as_the_other_functionals_relaxed_it": {"rev-vdW-DF2": {"lattice_longer_by_percent": 0.6, "bond_from_its_Cl_to_Ti_ang": 2.37}}, "orbital_levels_from_the_vacuum_eV": {"about": "An empty level within 1.2 eV of the vacuum is left out.", "r²SCAN+rVV10": {"free_adsorbate": {"highest_filled": -8.68, "lowest_empty": -3.93}}}, "notes_on_the_results": {"doubts": ["It counts as whole, but has 3 Sn–Cl bonds stretched by over 18%, and so has gone part of the way to a reaction."]}, "runs_below": "They are those on the slab with its adsorbate, and any that ran out of memory. The references' had like inputs, and are left out with their warnings. The first steps were stopped after six on purpose, which the DFT code can call a failure.", "run_times": ["relaxations with a learned potential, and not DFT (101 atoms): 29 s on one shared H100.", "search for poses with the learned potential PET-MAD-S 1.6.0 and D3 (101 atoms): 1,086 s on 16 vCPUs (AMD EPYC).", "r²SCAN+rVV10 first steps from several poses in the DFT code, 3 runs (101 atoms): 250 to 1,870 s each on 8 vCPUs (AMD EPYC, Intel Xeon).", "r²SCAN+rVV10 relaxation, 3 runs (101 atoms): 174 to 1,039 s each on 8 vCPUs (AMD EPYC, Intel Xeon).", "r²SCAN+rVV10 forces at displaced structures, for vibrations, in the DFT code (101 atoms): 3,580 s on 8 vCPUs (AMD EPYC).", "r²SCAN+rVV10 single point, 2 runs (101 atoms): 591 to 1,156 s each on 16 vCPUs (Intel Xeon).", "rev-vdW-DF2 relaxation, 2 runs (101 atoms): 213 to 273 s each on 8 vCPUs (Intel Xeon).", "rev-vdW-DF2 single point, 2 runs (101 atoms): 99 to 167 s each on 16 vCPUs (AMD EPYC, Intel Xeon).", "vdW-DF2 relaxation, 2 runs (101 atoms): 432 to 873 s each on 8 vCPUs (AMD EPYC).", "vdW-DF2 single point, 2 runs (101 atoms): 250 to 259 s each on 16 vCPUs (Intel Xeon).", "optB88-vdW relaxation, 2 runs (101 atoms): 267 to 632 s each on 8 vCPUs (AMD EPYC, Intel Xeon).", "optB88-vdW single point, 2 runs (101 atoms): 118 to 216 s each on 16 vCPUs (Intel Xeon)."]}